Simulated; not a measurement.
{"formula": "C12H14ClN3", "space_group": "P-1", "property": "relaxed structure and formation energy", "method": {"name": "r²SCAN+rVV10", "program": "dft", "known_error": "On molecular and organic crystals with hydrogen in our tests, none with a Hubbard U, it put 14 formation energies 0.1 eV per atom below their measured enthalpies, and made volumes 5% too small, on average. Its competing phases and elements may have used any of our builds. Put on one zero, their energies agreed within 0.13 meV per atom in nine of ten, but about one magnetic run in fifty ended in another state."}, "notes": ["The hull is built from a list of measured and predicted phases of these elements, in the same method. Most of those were relaxed by a learned potential and then loosely by DFT, which in a few left the potential's cell as it was.", "The formation energy leaves out zero-point energy, which matters with so much hydrogen.", "The cohesive energy is relative to free atoms, and not to free molecules.", "An organic compound can lie far above the hull and still keep, since its bonds change only over high barriers.", "The groups are judged by their atoms' distances, and leave out bonds to metals.", "A label such as C1 counts that element's sites, in the structure's order.", "The formation energy is relative to graphite, H₂ molecules, N₂ molecules and Cl₂ molecules.", "Our list of phases has no other structure of this formula, so none was compared."], "caution": "Some of these results are doubtful; see the notes after them.", "structure": {"cell": {"a": 6.193, "b": 8.099, "c": 11.578, "alpha": 76.26, "beta": 79.25, "gamma": 88.85}, "sites": [["C", "2i", 0.0168, 0.4884, 0.2674], ["C", "2i", 0.0841, 0.4878, 0.1447], ["C", "2i", 0.1162, 0.9677, 0.1222], ["C", "2i", 0.1465, 0.8975, 0.3393], ["C", "2i", 0.1487, 0.4089, 0.3496], ["C", "2i", 0.2732, 0.4068, 0.1058], ["C", "2i", 0.3235, 0.8835, 0.4161], ["C", "2i", 0.341, 0.3312, 0.3109], ["C", "2i", 0.3999, 0.3283, 0.1898], ["C", "2i", 0.4232, 0.8085, 0.1901], ["C", "2i", 0.4591, 0.2743, 0.7236], ["C", "2i", 0.4703, 0.7318, 0.406], ["H", "2i", 0.0145, 0.4477, 0.9193], ["H", "2i", 0.0428, 0.0993, 0.8599], ["H", "2i", 0.0238, 0.7932, 0.3756], ["H", "2i", 0.0611, 1.0176, 0.3363], ["H", "2i", 0.0889, 0.102, 0.1209], ["H", "2i", 0.1019, 0.4132, 0.444], ["H", "2i", 0.2074, 0.9571, 0.0344], ["H", "2i", 0.244, 0.8742, 0.5101], ["H", "2i", 0.323, 0.4057, 0.0111], ["H", "2i", 0.3866, 0.6126, 0.4597], ["H", "2i", 0.3816, 0.2582, 0.5572], ["H", "2i", 0.4246, 1.0002, 0.3858], ["H", "2i", 0.4483, 0.2769, 0.373], ["H", "2i", 0.4787, 0.8041, 0.0963], ["N", "2i", 0.1709, 0.4334, 0.6852], ["N", "2i", 0.2414, 0.8936, 0.2146], ["N", "2i", 0.28, 0.3549, 0.7658], ["Cl", "2i", 0.3598, 0.7726, 0.8567]], "relaxed_in": "r²SCAN+rVV10", "before_relaxation": {"source": "a measured one from the Crystallography Open Database", "space_group": "P-1", "cell": {"a": 6.251, "b": 8.483, "c": 11.824, "alpha": 77.59, "beta": 78.45, "gamma": 87.01}, "sites": [["C", "2i", 0.0155, 0.4894, 0.2664], ["C", "2i", 0.0779, 0.4849, 0.1477], ["C", "2i", 0.1144, 0.9596, 0.1365], ["C", "2i", 0.147, 0.8956, 0.3474], ["C", "2i", 0.1496, 0.4127, 0.3437], ["C", "2i", 0.2651, 0.4036, 0.1067], ["C", "2i", 0.3207, 0.88, 0.4217], ["C", "2i", 0.3383, 0.3327, 0.3024], ["C", "2i", 0.3925, 0.3278, 0.1861], ["C", "2i", 0.4211, 0.8039, 0.2013], ["C", "2i", 0.4609, 0.2732, 0.7171], ["C", "2i", 0.4712, 0.7354, 0.4092], ["H", "2i", 0.0076, 0.4626, 0.9052], ["H", "2i", 0.0237, 0.0936, 0.8467], ["H", "2i", 0.0426, 0.8092, 0.3806], ["H", "2i", 0.0694, 0.9973, 0.3496], ["H", "2i", 0.0904, 0.0724, 0.1363], ["H", "2i", 0.1117, 0.4153, 0.4234], ["H", "2i", 0.1937, 0.9469, 0.0606], ["H", "2i", 0.2508, 0.8698, 0.5039], ["H", "2i", 0.3047, 0.3998, 0.0272], ["H", "2i", 0.3962, 0.6371, 0.4529], ["H", "2i", 0.4007, 0.2552, 0.5581], ["H", "2i", 0.4071, 0.9775, 0.3986], ["H", "2i", 0.4274, 0.2825, 0.3541], ["H", "2i", 0.4714, 0.7964, 0.1231], ["N", "2i", 0.1713, 0.4296, 0.6835], ["N", "2i", 0.2391, 0.8889, 0.2261], ["N", "2i", 0.2811, 0.3554, 0.7608], ["Cl", "2i", 0.3709, 0.7746, 0.8647]]}}, "values": {"formation_energy_eV_per_atom": -0.026, "energy_above_hull_meV_per_atom": 255, "cohesive_energy_eV_per_atom": 4.72, "band_gap_eV": 1.87, "gap_is_direct": false, "least_direct_gap_eV": 1.89, "density_g_per_cm3": 1.41, "volume_Å3_per_atom": 9.23, "magnetic_order": "none", "covalent_groups_of_non_metals_per_formula_unit": {"C12H14ClN3": 1}, "dimensions_of_bonding": 0, "is_polar": false, "nearest_neighbours_Å": {"C–H": 1.08, "N–N": 1.29, "C–N": 1.33, "C–C": 1.38, "C–Cl": 1.74}, "neighbours": {"C1 and C11": "1 N at 1.35 to 1.40 Å and 2 C at 1.38 to 1.49 Å", "C2, C5, C6 and C8": "1 H at 1.08 to 1.09 Å and 2 C at 1.38 to 1.40 Å (C–C–C 119 to 121°)", "C3": "3 H (2 at 1.09 and 1 at 1.10 Å) and 1 N at 1.45 Å", "C4": "2 H at 1.09 and 1.10 Å (108° apart), 1 N at 1.46 Å and 1 C at 1.52 Å (N–C–C 111°)", "C7 and C12": "2 H at 1.09 to 1.10 Å (106 to 108° apart) and 2 C at 1.49 to 1.53 Å (C–C–C 110 to 112°)", "C9": "2 C at 1.39 Å (121° apart) and 1 Cl at 1.74 Å", "C10": "1 H at 1.09 Å, 1 N at 1.33 Å and 1 C at 1.38 Å (N–C–C 124°)", "H1, H2, H3, H4, H5, H6, H7, H8, H9, H10, H11, H12, H13 and H14": "1 C at 1.08 to 1.10 Å", "N1 and N3": "1 N at 1.29 Å and 1 C at 1.35 to 1.40 Å (N–N–C 114 to 115°)", "N2": "3 C (1 at 1.33, 1 at 1.45 and 1 at 1.46 Å)", "Cl": "1 C at 1.74 Å"}, "lowest_mixture_of_other_formulas": [{"formula": "C", "share_of_atoms": 0.367}, {"formula": "NH3", "space_group": "P2_13", "share_of_atoms": 0.267, "formation_energy_eV_per_atom": -0.365, "structure_is_from": "the Materials Project"}, {"formula": "NH4Cl", "space_group": "P-43m", "share_of_atoms": 0.2, "formation_energy_eV_per_atom": -0.706, "structure_is_from": "the Materials Project"}, {"formula": "CH4", "space_group": "I-43m", "share_of_atoms": 0.167, "formation_energy_eV_per_atom": -0.258, "structure_is_from": "the Materials Project"}], "energy_above_that_mixture_meV_per_atom": 255}, "measured": ["Measured at an unlisted temperature: a = 6.251 Å, b = 8.483 Å, c = 11.824 Å, α = 77.59°, β = 78.45° and γ = 87.01° (Meneghetti et al., Acta Crystallographica E, 2008; COD 2218689). The relaxed volume is 7.7% smaller. In the measured cell, the relaxed fractional coordinates put every atom but H within 0.17 Å of its measured place, and every H within 0.31 Å. A measured place of H is often rough, above all where it was found with X-rays, which hardly see H and put it too near the atom that it is bonded to."], "notes_on_the_results": {"notes": ["DFT reaches this structure both by itself and after a learned potential has taken the relaxation's first steps. No distortion of lower symmetry was looked for, except any that an order of spins or orbitals brings, so the crystal may be unstable against one.", "Its volume ends 8% smaller than in the measured structure from which it began. The calculation leaves out thermal and zero-point expansion.", "The strongest bonds, judged by their lengths, form separate C₁₂H₁₄N₃Cl groups, and the shortest contact between those is H–H at 2.06 Å. Between atoms other than H it is C–C at 3.34 Å.", "No moments survive from a start with parallel spins.", "The band gap is indirect, from Γ to the zone-boundary point k = (0, 0, 0.5). At their nearest, the two edges' k-points lie 0.28 Å⁻¹ apart. The least direct gap lies at Γ. Here k is in the reciprocal axes of the conventional cell.", "In our tests on crystals of molecules, so narrow a gap in r²SCAN+rVV10 was typically 25 to 40% narrower than HSE06's, which may itself be too narrow."]}, "run_times": {"relaxation_and_ground_state": ["The learned potential PET-MAD, first guess at the structure, which DFT may not use (60 atoms): 53 s on 4 vCPUs (AMD EPYC).", "r²SCAN+rVV10 single point, 2 runs (60 atoms, spin-polarised): 13 s (18 k-points) and 14 s (20 k-points) on 16 vCPUs (AMD EPYC).", "r²SCAN+rVV10 relaxation, 4 runs (60 atoms): from 10 s (20 k-points, 2 steps) to 31 s (12 k-points, 13 steps) on 16 vCPUs (AMD EPYC), summing to 94 s.", "r²SCAN+rVV10 single point with band energies, 2 runs (60 atoms, 20 k-points): 17 s (bands at 29 k-points) and 23 s (bands at 81 k-points) on 16 vCPUs (AMD EPYC).", "Together these used 46 vCPU-minutes."]}}